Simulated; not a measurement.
{"formula": "Fe2Rh4GaAl", "space_group": "P4/mmm", "property": "orbital make-up of the electronic states", "method": {"name": "r²SCAN, with Löwdin's projections of the states", "program": "our DFT code", "known_error": "In our tests on 61 crystals, our DFT code and VASP agreed within 0.05 eV on a centre and 1 point on a share nine times in ten, but another choice of orbitals often changes a share by 10 to 60% of itself, and typically moves a centre by 0.1 eV, or by 0.3 for an early metal's d and 0.7 for a metal's p."}, "notes": ["Our DFT code projects the states on free atoms' orbitals, made orthogonal by Löwdin's method, and our own script averages over energy, so counts and shares are approximate.", "A shell's centre is the mean energy of the middle 80% of its filled states, over all its element's atoms, and its marks are the means around their 10% and 90% points. Its count includes its share of the bonds, so a formally empty shell has one too.", "Energies are from the Fermi level, and states are counted down to −12 eV, or −17 for Ga 4s, Ga 4p and Al 3p. A shell may have gaps between its marks, so its centre is a mean and needn't be a level. Weight in a distant band can pull a mark far out, and the centre too.", "Densities of states are of both spins, and are converged to about 5%, except beside narrow peaks and in dips. Those at the Fermi level are averaged over about 0.1 eV, so beside a steep edge they take in its tail.", "The rest of the states lies in shells that aren't named, such as most elements' outer s, or in no orbital, as between the atoms. Most metals' empty p shells aren't projected on, so their neighbours' counts and shares take in part of that weight.", "The remaining notes are on the crystal's structure and ground state.", "r²SCAN can give a metal moments that are too large, or that the real one lacks, and can choose the wrong order."], "values": {"filled_shells": {"Fe 3d": {"electrons_per_atom": 6.4, "centre_eV": -4.39, "lower_mark_eV": -6.1, "upper_mark_eV": -2.0}, "Rh 4d": {"electrons_per_atom": 8.4, "centre_eV": -3.47, "lower_mark_eV": -5.8, "upper_mark_eV": -1.7}, "Ga 4s": {"electrons_per_atom": 1.2, "centre_eV": -8.01, "lower_mark_eV": -9.7, "upper_mark_eV": -3.1}, "Ga 4p": {"electrons_per_atom": 2.4, "centre_eV": -4.53, "lower_mark_eV": -6.9, "upper_mark_eV": -1.7}, "Al 3p": {"electrons_per_atom": 2.3, "centre_eV": -4.47, "lower_mark_eV": -6.8, "upper_mark_eV": -1.7}}, "states_at_the_fermi_level_per_eV_per_atom": 0.91, "mean_states_per_eV_per_atom_in_ranges_from_the_fermi_level": {"−1.5 to 0 eV": 0.24, "−0.3 to 0 eV": 0.28, "0 to 0.3 eV": 1.36, "0 to 1.5 eV": 0.99}, "shares_at_the_fermi_level_percent": {"Rh 4d": 52, "Fe 3d": 39, "Ga 4p": 3, "Al 3p": 2, "the rest": 4}, "states_at_the_fermi_level_per_eV_per_atom_of_its_element": {"Fe 3d": 1.43, "Rh 4d": 0.94, "Ga 4s": 0.015, "Ga 4p": 0.21, "Al 3p": 0.18}}, "structure": {"cell": {"a": 4.243, "c": 5.944}, "sites": [["Fe", "1a", 0, 0, 0], ["Fe", "1d", 0.5, 0.5, 0.5], ["Rh", "4i", 0, 0.5, 0.249], ["Ga", "1b", 0, 0, 0.5], ["Al", "1c", 0.5, 0.5, 0]], "relaxed_in": "r²SCAN", "starting_structure": "a calculated one from the Open Quantum Materials Database"}, "ground_state": {"method": "r²SCAN", "program": "our DFT code", "energy_above_hull_meV_per_atom": 0, "magnetic_order": "ferromagnetic"}, "notes_on_the_results": {"notes": ["Within 1.5 eV of the Fermi level the density of states, per eV and atom and averaged over about 0.1 eV, is highest (1.49) at +0.95 eV. It stays above half of that from −0.03 to +1.13 eV. Within 1.5 eV of the Fermi level it is lowest (0.074) at −0.40 eV."]}, "run_times": {"this_property": ["Our DFT code, r²SCAN single point with density of states (8 atoms, 486 k-points, 2,816-point k-mesh for the density of states, spin-polarised): 29 s on 16 vCPUs (AMD EPYC)."]}}